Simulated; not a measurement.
{"title": "The residual resistivity of VSi2 (C40) with O between the sites, 5.8 for each 100 of all its sites", "composition, at.%": {"V": 31.5, "Si": 63.0, "O": 5.5}, "the perfect crystal": "VSi2 (C40), P6_222 (180)", "series": ["The residual resistivity of VSi2 (C40) with O between the sites", "The residual resistivity of VSi2 (C40) with defects, about 6 for each 100 of all the crystal's sites", "The residual resistivity of conductors with O between the sites, about 6 for each 100 of all the crystal's sites"], "method": "The Kubo–Greenwood formula, summed by our own script on the levels and velocities of plane-wave PAW DFT in VASP 6.6.1, in PBEsol, r²SCAN and LDA, all on structures that PBEsol relaxed at 520 eV on 2×2×2 k-points. Each method has one self-consistent run on each cell, on 8 other inequivalent k-points, at 400 eV, with a Gaussian smearing of 0.1 eV and the PBE PAW datasets O, Si and V_pv. The moments are collinear and began parallel, but were free to turn over, and no other magnetic order was tried. Each spin's resistivity is fitted alone, and the two are combined in parallel, as if no spin flipped. PBEsol comes first, since r²SCAN tends to overestimate metals' moments. Since weak moments are easily lost, each run's charge first settled without spin, and moments of 1.2 μB on each V then had 20 steps of plain mixing, before Pulay's. The atoms' relaxation lacked that care, and may have had smaller moments or none. The perfect crystal was run without spin. A periodic cell conducts perfectly by itself, so each one's conductivity, as a mean over directions, was summed with an added scattering rate η of 0.1 to 0.5 eV (a Lorentzian's half width), and fitted to 1/(ρ + aη) + cη. The result is the cells' mean ρ, and the extrapolation is our own. The atoms are at rest, so it leaves out phonons, as well as grain boundaries, surfaces, spin–orbit coupling and localisation beyond the cell.", "structures found by": "Three supercells of different shapes each had 63 V and 126 Si sites. In each, 11 O atoms were put at random, but at least 2.45 Å apart, on images of one place. That place is the lowest that the learned potential PET-MAD found for a lone one, by relaxing it from 8 holes and points between neighbours. Each cell was shaken and relaxed on PET-MAD, and PBEsol then relaxed its atoms and its cell. The disorder is frozen in, and wasn't annealed. We didn't calculate whether the crystal would hold so much, or would hold it in this form, so a real film may instead have other defects, clusters or a second phase.", "our tests": "We compared about 680 of our results with about 3 defects for each 100 sites, in PBEsol, with the dilute limit by another method and program, which they needn't match exactly. In hosts with ample carriers, about 530 defects with no spin gave a median of 0.99 times that limit, with four fifths between 0.78 and 1.22 times, and all between 0.3 and 2.5. Another 70 weak scatterers, whose limit is under 5 µΩ·cm, gave 0.8 to 2.3 times, and 34 that were run with spin 0.2 to 1.9. In semimetals and other hosts with few carriers, 46 gave 0.1 to 3.3 times. That leaves out the cases that we call unresolved and ten whose guests lay in another place, and no larger amount was compared. The functionals share these errors, so their spread is no bound on them.", "lab check": "This method narrowly passed its lab check on crystals. r²SCAN (or PBEsol, for three with moments) was off by a factor of 1.32 on average, where our limit for passing is 1.35, against the measured residual resistivities of 21 crystals with 2 to 26% of vacancies or solutes. It gave 0.6 to 1.3 times the measured value, but 3.5 times for one nitride whose perfect crystal is unstable. It put in the right order all ten pairs that differ only in amount, and whose measured values differ by over 20%. None had interstitials or exchanged atoms, and none was of NiAl, TiN, Ru, Mo, Rh or Ir.", "doubts": ["Its moments began parallel, and its electrons' spins never flip. Unaligned moments or spin–orbit coupling could raise the value. r²SCAN tends to overestimate metals' moments.", "Some of these results are doubtful; see the notes after them."], "results": {"PBEsol": {"the same from each cell alone, µΩ·cm": [201, 206, 186], "the same from η of 0.2 to 0.6 eV, µΩ·cm": 209, "the same for each spin alone, along the starting moments and against them, as a mean over the cells with spin, µΩ·cm": [400, 390], "the same for the perfect crystal, which should give zero, µΩ·cm": 18.8, "states at the Fermi level, per eV and atom": 0.52, "the perfect crystal's states there": 0.72, "mean and largest size of an atom's moment, μB": [0.0, 0.41], "each cell's net moment and the sum of its atoms' moments' sizes, μB": [[0.0, 0.0], [0.1, 0.1], [0.6, 0.6]]}, "r²SCAN": {"the same from each cell alone, µΩ·cm": [242, 246, 232], "the same from η of 0.2 to 0.6 eV, µΩ·cm": 248, "the same for each spin alone, along the starting moments and against them, as a mean over the cells with spin, µΩ·cm": [510, 450], "the same for the perfect crystal, which should give zero, µΩ·cm": 17.4, "states at the Fermi level, per eV and atom": 0.42, "the perfect crystal's states there": 0.66, "mean and largest size of an atom's moment, μB": [0.05, 0.96], "each cell's net moment and the sum of its atoms' moments' sizes, μB": [[9.1, 11.0], [6.9, 10.0], [6.9, 10.3]]}, "LDA": {"the same from each cell alone, µΩ·cm": [201, 206, 185], "the same from η of 0.2 to 0.6 eV, µΩ·cm": 209, "the same for each spin alone, along the starting moments and against them, as a mean over the cells with spin, µΩ·cm": [390, 390], "the same for the perfect crystal, which should give zero, µΩ·cm": 19.1, "states at the Fermi level, per eV and atom": 0.52, "the perfect crystal's states there": 0.72, "mean and largest size of an atom's moment, μB": [0.0, 0.05], "each cell's net moment and the sum of its atoms' moments' sizes, μB": [[0.0, 0.0], [0.0, 0.0], [0.0, 0.0]]}}, "the methods' range, as % of their mean": 20, "the resistivity over the number of defects for each 100 of all the sites, µΩ·cm": {"PBEsol": 34, "r²SCAN": 41, "LDA": 34}, "each element's rough share of the states at the Fermi level within the atoms' spheres, in PBEsol, %": {"V": 92, "Si": 7, "O": 1}, "the relaxed cells, in PBEsol": {"density, g/cm³": 4.65, "the perfect crystal's density, g/cm³": 4.74, "swelling over the perfect crystal with as many sites, % by volume (unsure by 0.5 points or more)": 4.6, "a guest's mean number of host atoms within 1.25 times its distance from the second nearest": {"Si": 1.9, "V": 2.0}, "the largest principal strain of any cell against the perfect crystal, at equal volumes, % (unsure by up to 2 points)": 0.4, "rms move of the atoms from their sites, Å": 0.14, "shortest and typical distance from an atom of the first element to the nearest of the second, Å": {"O–O": [2.2, 3.58], "O–V": [1.84, 1.97], "O–Si": [1.64, 1.76], "V–V": [2.64, 3.04], "V–Si": [2.36, 2.47], "Si–Si": [2.32, 2.47]}}, "the first cell": {"vectors, Å": [[-11.505, 3.999, -0.005], [2.286, 3.97, -12.831], [-6.892, -11.958, -6.436]], "atoms, Å": [["O", -6.63, -9.25, -10.8], ["O", -4.56, -5.52, -8.74], ["O", -9.04, -5.36, -4.22], ["O", -2.22, 1.33, -2.17], ["O", -11.48, -6.77, -12.87], ["O", -4.69, -2.6, -4.23], ["O", -4.78, -3.47, -7.9], ["O", -2.25, -1.26, -12.8], ["O", -9.18, 2.55, -10.74], ["O", -12.15, 1.23, -12.42], ["O", -11.61, -1.49, -15.05], ["Si", -9.19, -1.26, -16.07], ["Si", -12.83, -0.74, -13.95], ["Si", -12.64, -4.65, -5.34], ["Si", -11.59, -2.86, -16.15], ["Si", -8.03, -3.36, -13.9], ["Si", -12.67, -7.32, -5.4], ["Si", -6.98, -5.19, -9.71], ["Si", -10.32, -4.63, -7.51], ["Si", -8.06, -4.64, -11.8], ["Si", -9.2, -6.61, -9.6], ["Si", -5.69, -7.44, -7.4], ["Si", -8.11, -7.27, -11.8], ["Si", -4.45, -1.31, -15.95], ["Si", -8.0, -0.71, -13.94], ["Si", -7.94, -4.64, -5.43], ["Si", -6.82, -2.83, -15.99], ["Si", -3.5, -3.4, -13.95], ["Si", -8.03, -7.39, -5.41], ["Si", -9.2, -1.33, -9.65], ["Si", -12.55, -0.7, -7.5], ["Si", -10.32, -0.65, -11.74], ["Si", -11.46, -2.69, -9.62], ["Si", -8.0, -3.29, -7.54], ["Si", -10.39, -3.34, -11.76], ["Si", -9.18, -1.21, -3.21], ["Si", -10.33, 3.42, -13.98], ["Si", -10.29, -0.65, -5.37], ["Si", -11.44, -2.6, -3.27], ["Si", -5.77, 0.69, -13.83], ["Si", -10.39, -3.3, -5.4], ["Si", -13.68, -1.35, -9.59], ["Si", -5.79, -4.84, -7.49], ["Si", -3.56, -4.75, -11.86], ["Si", -4.64, -6.92, -9.76], ["Si", -12.54, -3.39, -7.48], ["Si", -14.86, -3.31, -11.81], ["Si", -13.68, -1.24, -3.3], ["Si", -3.51, -0.52, -13.84], ["Si", -3.43, -4.78, -5.32], ["Si", -2.32, -2.76, -16.08], ["Si", -10.13, 0.62, -14.02], ["Si", -14.96, -3.38, -5.35], ["Si", -4.67, -1.16, -9.62], ["Si", -8.1, -0.63, -7.49], ["Si", -5.75, -0.64, -11.75], ["Si", -6.93, -2.62, -9.67], ["Si", -3.16, -3.45, -7.26], ["Si", -5.89, -3.35, -11.85], ["Si", -4.69, -1.14, -3.17], ["Si", -5.77, 3.37, -13.89], ["Si", -5.79, -0.49, -5.41], ["Si", -7.01, -2.65, -3.1], ["Si", -1.1, 0.82, -13.98], ["Si", -5.91, -3.25, -5.36], ["Si", -6.86, 2.72, -9.59], ["Si", -10.38, 3.29, -7.56], ["Si", -7.92, 3.36, -11.82], ["Si", -9.16, 1.19, -9.57], ["Si", -5.77, 0.72, -7.51], ["Si", -8.02, 0.56, -11.87], ["Si", -6.91, 2.7, -3.23], ["Si", -10.33, 3.33, -1.11], ["Si", -8.04, 3.32, -5.39], ["Si", -9.17, 1.34, -3.23], ["Si", -5.75, 0.67, -1.09], ["Si", -8.08, 0.68, -5.36], ["Si", -11.62, 2.65, -9.62], ["Si", -3.51, -0.63, -7.49], ["Si", -1.14, -0.41, -11.69], ["Si", -2.38, -2.57, -9.52], ["Si", -10.32, 0.66, -7.46], ["Si", -13.01, 0.31, -11.37], ["Si", -11.45, 2.65, -3.26], ["Si", -3.51, -0.65, -1.05], ["Si", -1.03, -0.65, -5.41], ["Si", -2.17, -2.73, -3.23], ["Si", -8.01, 4.67, -13.95], ["Si", -12.61, 0.64, -5.36], ["Si", -2.32, 2.72, -9.61], ["Si", -5.85, 3.3, -7.54], ["Si", -3.45, 3.37, -11.76], ["Si", -4.64, 1.39, -9.59], ["Si", -1.15, 0.64, -7.53], ["Si", -3.58, 0.79, -11.67], ["Si", -9.13, -9.14, -9.61], ["Si", -12.7, -8.6, -7.51], ["Si", -10.25, -8.72, -11.72], ["Si", -4.68, 1.37, -3.25], ["Si", -0.99, 0.66, -1.04], ["Si", -3.49, 0.68, -5.36], ["Si", -11.51, -5.37, -16.05], ["Si", -15.03, -4.65, -13.95], ["Si", -12.64, -4.65, -18.2], ["Si", -6.95, 5.29, -9.67], ["Si", -10.22, -7.44, -13.97], ["Si", -5.76, 4.68, -11.77], ["Si", -11.48, -5.28, -9.61], ["Si", -14.91, -4.65, -7.48], ["Si", -12.64, -4.62, -11.71], ["Si", -13.75, -6.66, -9.61], ["Si", -10.33, -7.32, -7.51], ["Si", -12.72, -7.42, -11.73], ["Si", -9.24, 6.7, -9.67], ["Si", -8.01, -8.66, -13.91], ["Si", 1.12, 3.34, -11.76], ["Si", -0.05, 1.3, -9.66], ["Si", -8.04, 4.64, -7.49], ["Si", -10.41, 4.75, -11.85], ["Si", -15.92, -5.37, -9.55], ["Si", -8.02, -8.56, -7.44], ["Si", -5.49, -8.62, -11.95], ["Si", -6.7, -10.76, -9.77], ["Si", -14.92, -7.32, -7.51], ["Si", -10.29, 4.53, -5.49], ["Si", -13.94, -1.34, -16.14], ["Si", -5.79, -4.67, -13.95], ["Si", -5.77, -8.69, -5.37], ["Si", -4.64, -6.71, -16.09], ["Si", -12.7, -3.46, -13.85], ["Si", -14.99, -3.36, -18.23], ["Si", -6.93, -5.36, -16.08], ["Si", -10.37, -4.57, -13.96], ["Si", -8.03, -4.61, -18.17], ["Si", -9.22, -6.65, -16.1], ["Si", -5.78, -7.31, -13.99], ["Si", -1.19, 4.65, -11.76], ["V", -14.99, -6.0, -5.39], ["V", -10.2, -2.04, -13.78], ["V", -9.2, -3.88, -16.07], ["V", -10.24, -5.89, -11.66], ["V", -8.0, -5.95, -7.52], ["V", -6.9, -7.8, -9.48], ["V", -10.44, -6.02, -5.48], ["V", -5.69, -1.99, -13.88], ["V", -4.65, -4.01, -16.09], ["V", -12.63, -2.03, -11.8], ["V", -10.31, -1.99, -7.5], ["V", -9.22, -3.97, -9.65], ["V", -12.64, -2.01, -5.39], ["V", -8.02, 1.99, -13.94], ["V", -6.92, 0.2, -15.92], ["V", -5.8, -6.04, -11.81], ["V", -14.73, -2.11, -7.39], ["V", -13.78, -3.94, -9.6], ["V", -5.73, -5.91, -5.33], ["V", -12.46, 1.86, -14.17], ["V", -11.49, 0.16, -16.12], ["V", -8.08, -2.0, -11.8], ["V", -5.85, -1.83, -7.48], ["V", -4.62, -3.84, -9.87], ["V", -8.06, -2.03, -5.3], ["V", -3.49, 2.0, -13.86], ["V", -4.52, -4.17, -3.07], ["V", -10.51, 1.99, -12.04], ["V", -8.07, 2.0, -7.5], ["V", -6.94, 0.06, -9.65], ["V", -10.32, 1.98, -5.38], ["V", -8.05, 2.02, -1.08], ["V", -6.9, 0.03, -3.24], ["V", -3.65, -2.12, -11.62], ["V", -1.18, -2.01, -7.47], ["V", -11.43, 0.01, -9.57], ["V", -3.29, -1.86, -5.38], ["V", -1.14, -1.9, -1.12], ["V", -11.44, 0.04, -3.24], ["V", -5.81, 2.03, -11.74], ["V", -3.45, 2.03, -7.47], ["V", -2.36, 0.05, -9.61], ["V", -5.77, 2.06, -5.39], ["V", -10.48, -9.87, -7.39], ["V", -2.33, -0.23, -3.4], ["V", -8.09, 5.95, -11.77], ["V", -12.81, -5.93, -14.03], ["V", -4.62, 4.0, -9.63], ["V", -14.88, -5.98, -11.79], ["V", -12.61, -5.97, -7.49], ["V", -11.45, -8.0, -9.62], ["V", -1.2, 2.01, -11.78], ["V", -10.36, 5.94, -7.57], ["V", -9.24, 4.14, -9.56], ["V", -1.21, 1.89, -5.42], ["V", -17.26, -6.0, -7.53], ["V", -9.17, 3.99, -3.26], ["V", -5.77, -6.01, -18.2], ["V", -3.49, -6.02, -13.98], ["V", -13.8, -3.99, -16.06], ["V", -10.35, -5.98, -18.22], ["V", -8.12, -5.98, -13.94], ["V", -6.92, -7.98, -16.08]]}, "notes_on_the_results": {"doubts": ["The perfect crystal should give zero, but gives 19 µΩ·cm in PBEsol and 19 µΩ·cm in LDA, as the fit can take low transitions between a crystal's own bands for scattering. This value may be too high by about as much.", "The perfect crystal has few or slow carriers, which so few k-points sample poorly, so with few or weak defects the value may be off severalfold.", "A relaxation stopped early, with forces of up to 0.21 eV/Å and pressures of up to 0.2 GPa."]}, "run_times": ["relaxations with the learned potential PET-MAD, and not DFT, 5 runs (55 to 200 atoms): 39 to 1,962 s each on 4 vCPUs (AMD EPYC, Intel Xeon).", "PBEsol test for moments, in VASP, 4 runs (189 to 200 atoms): 1,002 to 2,823 s each on 32 vCPUs (AMD EPYC).", "PBEsol relaxation, in VASP, 8 runs (189 to 200 atoms): 599 to 15,528 s each on 32 vCPUs (AMD EPYC, Intel Xeon).", "r²SCAN single point with optical matrix elements, in VASP, 6 runs (189 to 200 atoms): 1,458 to 18,138 s each on 32 vCPUs (AMD EPYC, Intel Xeon).", "PBEsol single point with optical matrix elements, in VASP, 6 runs (189 to 200 atoms): 1,193 to 6,348 s each on 32 vCPUs (AMD EPYC, Intel Xeon).", "LDA single point with optical matrix elements, in VASP, 6 runs (189 to 200 atoms): 1,119 to 5,733 s each on 32 vCPUs (AMD EPYC, Intel Xeon)."]}